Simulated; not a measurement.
{"formula": "SrAg3Au", "space_group": "I4mm", "property": "electric field gradients and quadrupole couplings", "method": {"name": "r²SCAN", "program": "dft", "known_error": "These runs use's own PAW data, which differ from the ground state's."}, "notes": ["The gradients are for atoms at rest. Vzz is the tensor's principal value of largest size. A coupling is the size of eQVzz/h, for the isotope's tabulated quadrupole moment Q (Stone, IAEA, INDC(NDS)-0833, 2021). A site's number counts its element's sites in the structure's order.", "Spin–orbit coupling is left out, which can move the gradients at and beside Au. In our tests it moved some heavy elements' by next to nothing, and Bi's in Bi₂Se₃ by over half."], "caution": "Some of these results are doubtful; see the notes after them.", "structure": {"cell": {"a": 4.241, "c": 12.711}, "sites": [["Sr", "2a", 0, 0, 0], ["Ag", "2a", 0, 0, 0.3828], ["Ag", "4b", 0, 0.5, 0.2417], ["Au", "2a", 0, 0, 0.5955]], "relaxed_in": "r²SCAN", "starting_structure": "a calculated one from the Alexandria database"}, "values": {"sites": {"Sr": {"Vzz_1e21_V_per_m2": 3.53, "asymmetry": 0.0, "isotope": "87Sr", "quadrupole_coupling_size_MHz": 26.0, "highest_NQR_line_MHz": 4.33}, "Ag1": {"Vzz_1e21_V_per_m2": -11.5, "asymmetry": 0.0}, "Ag2": {"Vzz_1e21_V_per_m2": 3.42, "asymmetry": 0.42}, "Au": {"Vzz_1e21_V_per_m2": -27.6, "asymmetry": 0.0, "Vzz_axis": "along c (towards a neighbouring Ag)", "isotope": "197Au", "quadrupole_coupling_size_MHz": 365, "highest_NQR_line_MHz": 183}}}, "ground_state": {"method": "r²SCAN", "program": "dft", "energy_above_hull_meV_per_atom": 60, "magnetic_order": "none"}, "notes_on_the_results": {"notes": ["By Löwdin's projections in the DFT code, Au's d orbitals hold 9.75 electrons, and dxy + dx²−y² − (dxz + dyz)/2 − dz² is +0.01, with z along the axis of Vzz. These counts move charge from anions to cations, so they compare only between sites with like neighbours, and to about 0.03 electron. A positive imbalance makes Vzz more positive, but uneven p orbitals, which aren't counted, often outweigh it.", "The gradient at Au is less sure than the known error says. Those of linear gold(I) were 11 to 38% too small, and those of square-planar gold(III) up to 1.9 mm/s off, most of all where the measured one is near zero.", "At Sr, Ag1 and Ag2, a coarser mesh of k-points may change the gradient by up to a quarter, or by 0.04 × 10²¹ V/m² where it is small."]}, "run_times": {"this_property": ["r²SCAN single point with electric field gradients (5 atoms, 4,000 k-points): 76 s on 4 vCPUs (Intel Xeon).", "r²SCAN single point with electric field gradients on a coarser k-mesh as a check (5 atoms, 1,728 k-points): 47 s on 4 vCPUs (Intel Xeon).", "r²SCAN single point (5 atoms, 800 k-points): 22 s on 4 vCPUs (AMD EPYC).", "Together these used 9.7 vCPU-minutes."]}}